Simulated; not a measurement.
{"formula": "Sr2PbNiO5", "space_group": "Cmc2_1", "property": "relaxed structure and formation energy", "method": {"name": "r²SCAN+U (U = 2.4 eV on Ni)", "program": "dft", "known_error": "On oxides and halides with a U in our tests, it missed measured formation enthalpies by 0.03 eV per atom and volumes by 1% on average. Its competing phases and elements may have used any of our builds. Put on one zero, their energies agreed within 0.13 meV per atom in nine of ten, but about one magnetic run in fifty ended in another state."}, "notes": ["A learned potential took the relaxation's first steps, and DFT finished it. No distortion of lower symmetry was looked for, except any that an order of spins or orbitals brings, so the crystal may be unstable against one.", "The values with spin–orbit coupling rest on a further run, with no atom moved and the spins started along c. All the others leave it out. In our tests on four compounds of Pb, formation energies lay 0.12 eV per atom below measured enthalpies on average without the coupling, and 0.03 below with it.", "The hull is built from a list of measured and predicted phases of these elements, in the same method. Most of those were relaxed by a learned potential and then loosely by DFT, which in a few left the potential's cell as it was.", "The energies of the metals with a U, and of O₂, F₂ and Cl₂, each have a shift that is fitted to measured formation enthalpies.", "A label such as Sr1 counts that element's sites, in the structure's order.", "The formation energy is relative to fcc Sr (ferromagnetic in r²SCAN, unlike the real metal; the moments lower that metal by about 8 meV per Sr atom), fcc Pb, Ni's fitted energy and O₂'s fitted energy.", "Our list of phases has no other structure of this formula, so none was compared.", "Its gap is called direct or indirect in the zone of the magnetic cell, which is twice as large as the crystal's primitive cell and folds its bands.", "In our tests on oxides of divalent Mn or Ni, the gap in r²SCAN with a U was mostly too narrow, by up to 1.8 eV.", "r²SCAN+U can choose the wrong magnetic order, or give one to a crystal that really has none."], "caution": "Some of these results are doubtful; see the notes after them.", "structure": {"cell": {"a": 3.39, "b": 13.767, "c": 11.051}, "sites": [["Sr", "4a", 0, 0.0894, 0], ["Sr", "4a", 0, 0.138, 0.3651], ["Pb", "4a", 0, 0.2134, 0.649], ["Ni", "4a", 0, 0.465, 0.2307], ["O", "4a", 0, 0.058, 0.6324], ["O", "4a", 0, 0.2737, 0.0137], ["O", "4a", 0, 0.3164, 0.277], ["O", "4a", 0, 0.3674, 0.679], ["O", "4a", 0, 0.4917, 0.8938]], "relaxed_in": "r²SCAN+U (U = 2.4 eV on Ni)", "before_relaxation": {"source": "a calculated one from the Alexandria database", "space_group": "Cmc2_1", "cell": {"a": 3.498, "b": 13.902, "c": 11.064}, "sites": [["Sr", "4a", 0, 0.0902, 0], ["Sr", "4a", 0, 0.1345, 0.3597], ["Pb", "4a", 0, 0.2127, 0.6487], ["Ni", "4a", 0, 0.4613, 0.2311], ["O", "4a", 0, 0.0535, 0.648], ["O", "4a", 0, 0.2767, 0.012], ["O", "4a", 0, 0.3133, 0.2767], ["O", "4a", 0, 0.3671, 0.676], ["O", "4a", 0, 0.4924, 0.8969]]}}, "values": {"formation_energy_eV_per_atom": -2.009, "energy_above_hull_meV_per_atom": 98, "band_gap_eV": 0.84, "gap_is_direct": false, "least_direct_gap_eV": 0.86, "density_g_per_cm3": 6.71, "volume_Å3_per_atom": 14.33, "magnetic_order": "antiferromagnetic", "kind_of_order_is_decided_in_this_method": true, "net_moment_μB_per_formula_unit": 0.0, "formation_energy_with_spin_orbit_eV_per_atom": -1.982, "band_gap_with_spin_orbit_eV": 0.86, "dimensions_of_bonding": 3, "is_polar": true, "nearest_neighbours_Å": {"Ni–O": 1.9, "Pb–O": 2.15, "Sr–O": 2.46}, "neighbours": {"Sr1": "8 O (6 at 2.46 to 2.67 and 2 at 3.26 Å)", "Sr2": "8 O (7 at 2.48 to 2.67 and 1 at 3.15 Å) [1 more O at 3.73 Å]", "Pb": "6 O (2 at 2.15, 2 at 2.25 and 2 at 2.27 Å) [PbO₆ octahedron, angles 82 to 98°]", "Ni": "5 O (4 at 1.90 to 2.11 and 1 at 2.38 Å) [NiO₅ trigonal bipyramid]", "O1": "2 Ni at 2.04 Å, 1 Pb at 2.15 Å and 2 Sr at 2.50 and 3.15 Å", "O2": "2 Pb at 2.27 Å (97° apart) and 3 Sr (1 at 2.54 and 2 at 2.66 Å)", "O3": "1 Ni at 2.11 Å, 2 Pb at 2.25 Å and 3 Sr (1 at 2.64 and 2 at 3.26 Å)", "O4": "1 Pb at 2.15 Å, 1 Ni at 2.38 Å (Pb–O–Ni 175°) and 4 Sr at 2.67 Å", "O5": "1 Ni at 1.90 Å and 4 Sr (2 at 2.46 and 2 at 2.48 Å)"}, "shortest_distances_of_other_pairs_Å": {"Pb–Ni": 3.12, "Sr–Ni": 3.28, "Sr–Pb": 3.31, "Sr–Sr": 3.39, "Pb–Pb": 3.39, "Ni–Ni": 3.39}, "lowest_mixture_of_other_formulas": [{"formula": "Sr2PbO4", "space_group": "Pbam", "share_of_atoms": 0.778, "formation_energy_eV_per_atom": -2.357, "structure_is_from": "the Materials Project"}, {"formula": "NiO", "space_group": "Fm-3m", "share_of_atoms": 0.222, "formation_energy_eV_per_atom": -1.234, "structure_is_from": "the Materials Project"}], "energy_above_that_mixture_meV_per_atom": 98}, "notes_on_the_results": {"notes": ["Through its 8 O, Sr1 shares faces with 3 Sr, edges with 3 Sr, 3 Pb and 4 Ni, and corners with 4 Sr and 3 Pb. Through its 8 O, Sr2 shares faces with 3 Sr and 1 Pb, edges with 3 Sr, 2 Pb and 2 Ni, and corners with 4 Sr, 2 Pb and 3 Ni. Through its 6 O, Pb shares a face with 1 Sr, edges with 5 Sr, 2 Pb and 2 Ni, and corners with 5 Sr and 1 Ni. Through its 5 O, Ni shares edges with 6 Sr and 2 Pb, and corners with 3 Sr, 1 Pb and 2 Ni (Ni–O–Ni 113°).", "Occupations of the d shells' natural orbitals, out of 1 for each spin, with U = 2.4 eV on Ni: Ni, majority 1.00 × 2, 0.99 × 3 and minority 1.00, 0.99 × 2, 0.15, 0.14.", "The electrons with a U may settle in several states, and this is the lowest that a search found in this cell."]}, "run_times": {"relaxation_and_ground_state": ["The learned potential PET-OMat, first guess at the structure, which DFT may not use (18 atoms): 9 s on 4 vCPUs (AMD EPYC).", "r²SCAN+U single point, 12 runs: from 24 s (18 atoms, 81 k-points, light settings) to 93 s (36 atoms, 12 k-points, spin-polarised, light settings) on 4 vCPUs (Intel Xeon), summing to 12 min.", "r²SCAN+U single point, 14 runs (spin-polarised): from 16 s (36 atoms, 40 k-points, light settings) to 4.2 min (72 atoms, 36 k-points, light settings) on 16 vCPUs, summing to 15 min.", "r²SCAN+U search for the lowest filling of the orbitals, 2 runs (spin-polarised, light settings): 57 s (36 atoms, 6 k-points) and 7.5 min (18 atoms, 12 k-points) on 4 vCPUs (Intel Xeon).", "r²SCAN+U relaxation, 2 runs (spin-polarised): 40 s (36 atoms, 48 k-points, 5 steps) and 60 s (18 atoms, 96 k-points, 7 steps) on 16 vCPUs.", "r²SCAN+U single point with band energies, 3 runs (36 atoms, spin-polarised): from 59 s (36 k-points, bands at 14 k-points) to 1.9 min (96 k-points, bands at 20 k-points) on 16 vCPUs, summing to 4.5 min.", "r²SCAN+U+SOC single point with band energies (36 atoms, 36 k-points, bands at 14 k-points): 2.6 min on 16 vCPUs (Intel Xeon).", "Together these used 7.6 vCPU-hours."]}}